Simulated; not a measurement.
{"series": "Knocking atoms off α-quartz SiO₂(0001) with 9.7 geminal silanols per nm², then modified (added HCl: 6 in the cell, or 4.2 per nm²), along the normal", "what_changes": "the kicked atoms", "about": "These values are gathered from the members' own records, and the series may have further members that aren't given here. A pair of members is compared in the methods that have both. The methods disagree on it if two put it in opposite orders, each by more than any stated margin, and it's otherwise too close to tell if one is within that margin. Signs are counted likewise. A percentage is null where the mean size is within the margin. Agreement between methods doesn't show that they're right.", "quantities": [{"quantity": "the least kick that takes it off, in eV", "methods_and_checks": ["Molecular dynamics in r²SCAN in VASP, on few k-points, with each threshold found to within 3%. Where surfaces are compared, each has one site, chosen for its few bonds to the host, and beside a foreign atom if any is. It needn't be the easiest site. A group's atoms all get the same velocity, and the threshold for a recoil of just one of them could be quite different. A sample was searched again in other functionals. Three thresholds in r²SCAN were checked against electron-beam damage. A threshold's largest part is the energy to free an atom, which was checked by 24 elements' cohesive energies, without zero-point or spin–orbit terms. In r²SCAN those are a mean of 0.36 eV (6%) off, and the differences between elements 0.51 eV (25%), of which 94% have the right sign. The three thresholds meet the marks that were set beforehand, and those differences miss theirs, of 20%. Neither check has a surface of this sort, so it's unchecked."], "members": [{"member": "Cl from atom 147, with 0 bonds to the rest", "note": "HCl leaves. Its own record lists doubts.", "r²SCAN": 2.04}, {"member": "H from atom 148, with 1 bond to Cl", "note": "Its own record lists doubts.", "r²SCAN": 5.22}, {"member": "HCl from atom 148, with 0 bonds to the rest", "note": "Its own record lists doubts.", "r²SCAN": 0.363}, {"member": "H₂O from atom 125, with 1 bond to Si", "note": "It probably has to squeeze past another atom. Its own record lists doubts.", "r²SCAN": 6.91}, {"member": "H₃O from atom 120, with 0 bonds to the rest", "note": "Its own record lists doubts.", "r²SCAN": 6.79}]}, {"quantity": "the frozen removal energy, in eV", "methods_and_checks": ["In VASP, on few k-points. The energy to take the kicked atoms far away with every atom frozen, theirs and the slab's, as single points on the r²SCAN structure. The slab and the free atoms are each neutral, and each the lowest that a few starting spins led to. The other methods start from r²SCAN's electronic states, and only rVV10 has long-range dispersion. Nothing relaxes, so it's more than a desorption energy. It can't be measured."], "members": [{"member": "Cl from atom 147, with 0 bonds to the rest", "note": "Its own record lists doubts.", "r²SCAN": 5.62, "r²SCAN+rVV10": 5.7, "PBEsol": 5.85, "RPBE": 5.27, "HSE06": 5.63}, {"member": "H from atom 148, with 1 bond to Cl", "note": "Its own record lists doubts.", "r²SCAN": 4.46, "r²SCAN+rVV10": 4.47, "PBEsol": 4.67, "RPBE": 4.26, "HSE06": 4.52}, {"member": "HCl from atom 148, with 0 bonds to the rest", "note": "Its own record lists doubts.", "r²SCAN": 0.33, "r²SCAN+rVV10": 0.47, "PBEsol": 0.32, "RPBE": 0.03, "HSE06": 0.21}, {"member": "H₂O from atom 125, with 1 bond to Si", "note": "Its own record lists doubts.", "r²SCAN": 4.49, "r²SCAN+rVV10": 4.63, "PBEsol": 4.38, "RPBE": 3.48, "HSE06": 4.42}, {"member": "H₃O from atom 120, with 0 bonds to the rest", "note": "Its own record lists doubts.", "r²SCAN": 6.49, "r²SCAN+rVV10": 6.58, "PBEsol": 6.42, "RPBE": 5.77, "HSE06": 6.79}], "agreement": {"margin": 0.1, "all methods": {"on_each_member's_sign": {"agree": 4, "disagree": 0, "too_close_to_tell": 1}, "on_each_pair's_order": {"agree": 9, "disagree": 1}}, "r²SCAN+rVV10 against r²SCAN": {"on_each_member's_sign": {"agree": 5, "disagree": 0}, "on_each_pair's_order": {"agree": 9, "disagree": 0, "too_close_to_tell": 1}, "mean_difference": 0.092, "mean_absolute_difference_as_percent_of_the_mean_size": 2.2, "mean_absolute_difference_in_changes_between_members_as_percent_of_their_mean_size": 2.4}, "PBEsol against r²SCAN": {"on_each_member's_sign": {"agree": 5, "disagree": 0}, "on_each_pair's_order": {"agree": 9, "disagree": 0, "too_close_to_tell": 1}, "mean_difference": 0.05, "mean_absolute_difference_as_percent_of_the_mean_size": 2.9, "mean_absolute_difference_in_changes_between_members_as_percent_of_their_mean_size": 7.1}, "RPBE against r²SCAN": {"on_each_member's_sign": {"agree": 4, "disagree": 0, "too_close_to_tell": 1}, "on_each_pair's_order": {"agree": 9, "disagree": 0, "too_close_to_tell": 1}, "mean_difference": -0.516, "mean_absolute_difference_as_percent_of_the_mean_size": 12.1, "mean_absolute_difference_in_changes_between_members_as_percent_of_their_mean_size": 15.1}, "HSE06 against r²SCAN": {"on_each_member's_sign": {"agree": 5, "disagree": 0}, "on_each_pair's_order": {"agree": 9, "disagree": 0, "too_close_to_tell": 1}, "mean_difference": 0.036, "mean_absolute_difference_as_percent_of_the_mean_size": 2.6, "mean_absolute_difference_in_changes_between_members_as_percent_of_their_mean_size": 7.2}}}]}